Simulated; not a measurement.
{"series": "Defects on O's site in In2O3, at a charge of +1, as scatterers of heat", "what_changes": "the guest", "about": "These values are gathered from the members' own records, and the series may have further members that aren't given here. A pair of members is compared in the methods that have both. The methods disagree on it if two put it in opposite orders, each by more than any stated margin, and it's otherwise too close to tell if one is within that margin. Signs are counted likewise. A percentage is null where the mean size is within the margin. Agreement between methods doesn't show that they're right.", "quantities": [{"quantity": "the thermal resistivity that 1e20 defects per cm³ add at 300 K, in m K/kW", "methods_and_checks": ["Each value is from VASP's force constants in that method, our T-matrix for one defect, and phono3py's Boltzmann equation, with our own sum over the three lowest branches. HSE06 and PBEsol take part of their force constants from r²SCAN, so the three aren't independent. Scattering by free carriers is left out, and for dopants that give them the measured added resistivity is typically four times r²SCAN's. For other impurities r²SCAN's is typically off by a factor of 1.6, either way. Both missed our pass mark of 1.5. Defects nearly always lower the conductivity, so the tally of signs says little here."], "members": [{"member": "H", "note": "It's rough in every method, for a reason that its own record gives.", "r²SCAN": 26.5, "HSE06": 24.6, "PBEsol": 25.1}, {"member": "F", "r²SCAN": 2.19, "HSE06": 2.35, "PBEsol": 2.36}, {"member": "P", "note": "In r²SCAN the guest has moved 1.0 Å off the site of the O that it replaces, so it isn't a plain substitution.", "r²SCAN": 26.4, "HSE06": 21.9, "PBEsol": 30.3}, {"member": "Cl", "r²SCAN": 9.45, "HSE06": 8.78, "PBEsol": 9.84}, {"member": "As", "note": "In r²SCAN the guest has moved 0.9 Å off the site of the O that it replaces, so it isn't a plain substitution.", "r²SCAN": 32.7, "HSE06": 30.2, "PBEsol": 36.3}], "agreement": {"all methods": {"on_each_member's_sign": {"agree": 5, "disagree": 0}, "on_each_pair's_order": {"agree": 9, "disagree": 1}}, "HSE06 against r²SCAN": {"on_each_member's_sign": {"agree": 5, "disagree": 0}, "on_each_pair's_order": {"agree": 10, "disagree": 0}, "mean_difference": -1.88, "mean_absolute_difference_as_percent_of_the_mean_size": 10.0, "mean_absolute_difference_in_changes_between_members_as_percent_of_their_mean_size": 14.3}, "PBEsol against r²SCAN": {"on_each_member's_sign": {"agree": 5, "disagree": 0}, "on_each_pair's_order": {"agree": 9, "disagree": 1}, "mean_difference": 1.33, "mean_absolute_difference_as_percent_of_the_mean_size": 9.7, "mean_absolute_difference_in_changes_between_members_as_percent_of_their_mean_size": 18.0}}}, {"quantity": "the fall in the conductivity, as a mean over directions, at 300 K with 1e20 defects per cm³, in per cent", "methods_and_checks": ["Each value is from VASP's force constants in that method, our T-matrix for one defect, and phono3py's Boltzmann equation, with our own sum over the three lowest branches. HSE06 and PBEsol take part of their force constants from r²SCAN, so the three aren't independent. Scattering by free carriers is left out, and for dopants that give them the measured added resistivity is typically four times r²SCAN's. For other impurities r²SCAN's is typically off by a factor of 1.6, either way. Both missed our pass mark of 1.5. Defects nearly always lower the conductivity, so the tally of signs says little here."], "members": [{"member": "H", "note": "It's rough in every method, for a reason that its own record gives.", "r²SCAN": 25.4, "HSE06": 23.2, "PBEsol": 23.4}, {"member": "F", "r²SCAN": 2.7, "HSE06": 2.8, "PBEsol": 2.8}, {"member": "P", "note": "In r²SCAN the guest has moved 1.0 Å off the site of the O that it replaces, so it isn't a plain substitution.", "r²SCAN": 25.4, "HSE06": 21.2, "PBEsol": 27.0}, {"member": "Cl", "r²SCAN": 10.9, "HSE06": 9.7, "PBEsol": 10.7}, {"member": "As", "note": "In r²SCAN the guest has moved 0.9 Å off the site of the O that it replaces, so it isn't a plain substitution.", "r²SCAN": 29.7, "HSE06": 27.0, "PBEsol": 30.7}], "agreement": {"margin": 1.0, "all methods": {"on_each_member's_sign": {"agree": 5, "disagree": 0}, "on_each_pair's_order": {"agree": 9, "disagree": 1}}, "HSE06 against r²SCAN": {"on_each_member's_sign": {"agree": 5, "disagree": 0}, "on_each_pair's_order": {"agree": 9, "disagree": 0, "too_close_to_tell": 1}, "mean_difference": -2.04, "mean_absolute_difference_as_percent_of_the_mean_size": 11.1, "mean_absolute_difference_in_changes_between_members_as_percent_of_their_mean_size": 14.7}, "PBEsol against r²SCAN": {"on_each_member's_sign": {"agree": 5, "disagree": 0}, "on_each_pair's_order": {"agree": 9, "disagree": 0, "too_close_to_tell": 1}, "mean_difference": 0.1, "mean_absolute_difference_as_percent_of_the_mean_size": 5.2, "mean_absolute_difference_in_changes_between_members_as_percent_of_their_mean_size": 12.3}}}, {"quantity": "the guest's mean stiffness against being moved alone, as a change in per cent from that of the atom that it replaces", "methods_and_checks": ["Each value is from VASP's force constants in that method, our T-matrix for one defect, and phono3py's Boltzmann equation, with our own sum over the three lowest branches. HSE06 and PBEsol take part of their force constants from r²SCAN, so the three aren't independent. Scattering by free carriers is left out, and for dopants that give them the measured added resistivity is typically four times r²SCAN's. For other impurities r²SCAN's is typically off by a factor of 1.6, either way. Both missed our pass mark of 1.5."], "members": [{"member": "H", "note": "It's rough in every method, for a reason that its own record gives.", "r²SCAN": -78.0, "HSE06": -78.0, "PBEsol": -79.0}, {"member": "F", "r²SCAN": -51.0, "HSE06": -53.0, "PBEsol": -52.0}, {"member": "P", "note": "In r²SCAN the guest has moved 1.0 Å off the site of the O that it replaces, so it isn't a plain substitution.", "r²SCAN": 58.0, "HSE06": 64.0, "PBEsol": 57.0}, {"member": "Cl", "r²SCAN": -14.0, "HSE06": -15.0, "PBEsol": -15.0}, {"member": "As", "note": "In r²SCAN the guest has moved 0.9 Å off the site of the O that it replaces, so it isn't a plain substitution.", "r²SCAN": 40.0, "HSE06": 47.0, "PBEsol": 38.0}], "agreement": {"margin": 2.0, "all methods": {"on_each_member's_sign": {"agree": 5, "disagree": 0}, "on_each_pair's_order": {"agree": 10, "disagree": 0}}, "HSE06 against r²SCAN": {"on_each_member's_sign": {"agree": 5, "disagree": 0}, "on_each_pair's_order": {"agree": 10, "disagree": 0}, "mean_difference": 2.0, "mean_absolute_difference_as_percent_of_the_mean_size": 6.6, "mean_absolute_difference_in_changes_between_members_as_percent_of_their_mean_size": 6.9}, "PBEsol against r²SCAN": {"on_each_member's_sign": {"agree": 5, "disagree": 0}, "on_each_pair's_order": {"agree": 10, "disagree": 0}, "mean_difference": -1.2, "mean_absolute_difference_as_percent_of_the_mean_size": 2.5, "mean_absolute_difference_in_changes_between_members_as_percent_of_their_mean_size": 0.6}}}]}